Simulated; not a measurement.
{"formula": "Ra2YMoO6", "space_group": "Immm", "property": "Bader charges", "method": {"name": "r²SCAN+U (U = 2.7 eV on Mo), with Bader's analysis of the density", "program": "our DFT code", "known_error": "In our tests on over 100 crystals, our DFT code's and VASP's mean charges of an element differed by 0.01 e in the median, and by about 0.3 e at most, in perchlorates, where our DFT code's match a calculation with all the electrons."}, "notes": ["A Bader charge is not an oxidation state: in a salt it's usually smaller, and in an alloy it also counts how the atoms share the space.", "Our own script averages the atoms' charges, and gives any maximum of the density on a bond between two like atoms of a non-metal or metalloid to those atoms.", "The values leave out spin–orbit coupling.", "The remaining notes are on the crystal's structure and ground state.", "Nearly all the compounds of Ra from which the hull is built are copies of like elements' compounds, so a missing competing phase is likelier than usual.", "The gap in r²SCAN+U may be too narrow, but a U on Mo or W can also open a gap in a crystal that is really a metal.", "r²SCAN+U can choose the wrong magnetic order, or give one to a crystal that really has none.", "A U can give moments to a compound with one d electron that really has none, as it does the metal SrVO₃, and VO₂, whose ions really pair.", "With a U, an order of the d orbitals can distort a crystal far more than it really does."], "structure": {"cell": {"a": 5.958, "b": 6.021, "c": 8.546}, "sites": [["Ra", "4i", 0, 0, 0.2508], ["Y", "2b", 0, 0.5, 0.5], ["Mo", "2d", 0.5, 0, 0.5], ["O", "4j", 0.5, 0, 0.2631], ["O", "8n", 0.2306, 0.2648, 0]], "relaxed_in": "r²SCAN+U (U = 2.7 eV on Mo)", "starting_structure": "a guess, made by putting other elements into another crystal's structure, with its cell estimated from like compounds, by learned potentials and a fit to DFT's volumes"}, "values": {"mean_charges_e": {"Ra": 1.61, "Y": 2.2, "Mo": 2.65, "O": -1.35}, "mean_basin_volumes_Å3": {"Ra": 25.2, "Y": 12.0, "Mo": 9.2, "O": 13.6}}, "ground_state": {"method": "r²SCAN+U", "program": "our DFT code", "energy_above_hull_meV_per_atom": 0, "magnetic_order": "antiferromagnetic"}, "notes_on_the_results": {"notes": ["The remaining notes are on the crystal's structure and ground state.", "The crystal's relaxation began in space group Fm-3m with 10 atoms in the primitive cell, and didn't keep that symmetry."]}, "run_times": {"this_property": ["Our DFT code, r²SCAN+U single point with Bader charges (20 atoms, 200 k-points, spin-polarised): 89 s on 16 vCPUs (Intel Xeon)."]}}